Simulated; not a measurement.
{"formula": "CoPt5", "space_group": "C2/m", "property": "Bader charges", "method": {"name": "r²SCAN, with Bader's analysis of the density", "program": "our DFT code", "known_error": "In our tests on over 100 crystals, our DFT code's and VASP's mean charges of an element differed by 0.01 e in the median, and by about 0.3 e at most, in perchlorates, where our DFT code's match a calculation with all the electrons."}, "notes": ["Sites are numbered by element in the order of the structure's list, and are given only where an element's atoms differ by 0.05 e or more.", "A Bader charge is not an oxidation state: in a salt it's usually smaller, and in an alloy it also counts how the atoms share the space.", "Our own script averages the atoms' charges, and gives any maximum of the density on a bond between two like atoms of a non-metal or metalloid to those atoms.", "Electrons between the atoms, as in an electride, count as an atom's unless the density has a maximum there.", "The values leave out spin–orbit coupling.", "The remaining notes are on the crystal's structure and ground state.", "r²SCAN puts the magnetic metals Cr, Fe and Co too low in energy beside many of their compounds, so one that has been made can seem unstable, most of all where that element is among its competing phases.", "r²SCAN can give a metal moments that are too large, or that the real one lacks, and can choose the wrong order."], "values": {"mean_charges_e": {"Co": 0.71, "Pt": -0.14}, "charges_of_unlike_sites_e": {"Pt1": -0.03, "Pt2": -0.16, "Pt3": -0.18}, "mean_basin_volumes_Å3": {"Co": 10.0, "Pt": 15.7}}, "structure": {"cell": {"a": 9.129, "b": 2.741, "c": 7.83, "beta": 115.32}, "sites": [["Co", "2a", 0, 0, 0], ["Pt", "2c", 0, 0, 0.5], ["Pt", "4i", 0.3371, 0, 0.6785], ["Pt", "4i", 0.3365, 0, 0.1605]], "relaxed_in": "r²SCAN", "starting_structure": "a calculated one from the Alexandria database"}, "ground_state": {"method": "r²SCAN", "program": "our DFT code", "energy_above_hull_meV_per_atom": 31, "magnetic_order": "ferromagnetic"}, "run_times": {"this_property": ["Our DFT code, r²SCAN single point with Bader charges (6 atoms, 1,152 k-points, spin-polarised): 77 s on 16 vCPUs (AMD EPYC)."]}}